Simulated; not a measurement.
{"formula": "Sr3Ca3TiS8", "space_group": "R-3m", "property": "orbital make-up of the electronic states", "method": {"name": "r²SCAN+rVV10, with Löwdin's projections of the states", "program": "our DFT code", "known_error": "In our tests on 61 crystals, our DFT code and VASP agreed within 0.05 eV on a centre and 1 point on a share nine times in ten, but another choice of orbitals often changes a share by 10 to 60% of itself, and typically moves a centre by 0.1 eV, or by 0.3 for an early metal's d and 0.7 for a metal's p."}, "notes": ["Our DFT code projects the states on free atoms' orbitals, made orthogonal by Löwdin's method, and our own script averages over energy, so counts and shares are approximate.", "A shell's centre is the mean energy of the middle 80% of its filled states, over all its element's atoms, and its marks are the means around their 10% and 90% points. Its count includes its share of the bonds, so a formally empty shell has one too.", "Energies are from the valence-band top, and states are counted down to −17 eV. A shell may have gaps between its marks, so its centre is a mean and needn't be a level. Weight in a distant band can pull a mark far out, and the centre too.", "The shares of the highest filled and the lowest empty state are means over any states that are degenerate with them. Those within 0.3 eV can differ, since a flatter band nearby can outweigh that state.", "The rest of the states lies in shells that aren't named, such as most elements' outer s, or in no orbital, as between the atoms. Most metals' empty p shells aren't projected on, so their neighbours' counts and shares take in part of that weight.", "The empty d shells of Sr and Ca are projected on for the shares, and not for the counts.", "The d shells of Sr and Ca are wide enough to take in part of the neighbours' states, so their weight in the filled states can be too high.", "The remaining notes are on the crystal's structure and ground state.", "The gap in r²SCAN+rVV10 is typically 20 to 30% too narrow, by our tests."], "structure": {"cell": {"a": 8.058, "c": 20.272}, "sites": [["Sr", "9d", 0.5, 0, 0.5], ["Ca", "9e", 0.5, 0, 0], ["Ti", "3a", 0, 0, 0], ["S", "6c", 0, 0, 0.2549], ["S", "18h", 0.1481, 0.8519, 0.0699]], "relaxed_in": "r²SCAN+rVV10", "starting_structure": "a calculated one from the Alexandria database"}, "values": {"filled_shells": {"Ti 3d": {"electrons_per_atom": 2.5, "centre_eV": null, "lower_mark_eV": null, "upper_mark_eV": -1.6}, "S 3p": {"electrons_per_atom": 5.3, "centre_eV": -1.54, "lower_mark_eV": -2.7, "upper_mark_eV": -0.5}}, "shares_within_0.3_eV_of_the_valence_band_top_percent": {"S 3p": 93, "Sr 4d": 2, "Ca 3d": 2, "the rest": 2}, "shares_within_0.3_eV_of_the_conduction_band_bottom_percent": {"Ti 3d": 81, "S 3p": 12, "Sr 4d": 2, "Ca 3d": 2, "the rest": 4}, "shares_of_the_highest_filled_state_percent": {"S 3p": 99, "the rest": 1}, "shares_of_the_lowest_empty_state_percent": {"Ti 3d": 78, "S 3p": 8, "Ca 3d": 6, "Sr 4d": 4, "the rest": 4}}, "ground_state": {"method": "r²SCAN+rVV10", "program": "our DFT code", "energy_above_hull_meV_per_atom": 55, "magnetic_order": "none"}, "notes_on_the_results": {"notes": ["Part of Ti 3d lies far down, among the s bands, which pull its lower mark down to −6.1 eV, and can pull its centre too, which comes out at −2.15 eV, so neither is given as a value."]}, "run_times": {"this_property": ["Our DFT code, r²SCAN+rVV10 single point with density of states, 2 runs (15 atoms, 4×4×4 k-mesh, 9×9×9 k-mesh for the density of states): 23 to 30 s each on 16 vCPUs (AMD EPYC).", "Of these, the runs added for the analysis of the shells (methods run: r²SCAN+rVV10) used 6.1 vCPU-minutes.", "Of these, the runs added for the analysis of the band edges (methods run: r²SCAN+rVV10) used 8.0 vCPU-minutes.", "A calculation may also rest on runs that weren't added for it."]}}